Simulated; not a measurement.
{"series": "F on Te's site in different crystals", "what_changes": "the host, in order of its band gap", "about": "These values are gathered from the members' own records, and the series may have further members that aren't given here. A pair of members is compared in the methods that have both. The methods disagree on it if two put it in opposite orders, each by more than any stated margin, and it's otherwise too close to tell if one is within that margin. Signs are counted likewise. A percentage is null where the mean size is within the margin. Agreement between methods doesn't show that they're right.", "quantities": [{"quantity": "the donor level, at which it stops being positive, in eV below the conduction-band bottom", "methods_and_checks": ["Each member is one guest atom in a supercell at one k-point, corrected for the cell's size, and usually by a larger cell in r²SCAN, which in narrow gaps has four. With VASP its structures were searched for in PBEsol and relaxed in r²SCAN, with rVV10 where that is named. The hybrids HSE06 and DD-RSH-CAM, in our DFT code, start mainly from those and from each other's, and r²SCAN's levels are set against HSE06's band edges, so the three aren't independent. Spin–orbit coupling is left out. Where an element has several sites, members may be on different ones. A value that isn't settled is left out, and the members' own records have further doubts. On 104 measured levels r²SCAN was 14% of the gap off on average, which passed our mark. It missed on 3d metals on a site and in Ge. On 105 measured levels HSE06 was 13% of the gap off on average, which passed our mark. It missed on 3d metals on a site, on interstitials and in Ge. On 98 measured levels DD-RSH-CAM was 16% of the gap off on average, which passed our mark. It missed on 3d metals on a site, on interstitials, in Ge, on single acceptors, on interstitial hydrogen and on 3d metals. The tests of the method as it's run here weren't blind: the calculation, and our rules for which values count, were refined after results on those cases had been seen, though nothing was fitted to them. In earlier blind tests against measurement, all three passed our mark on hydrogen and missed it on single donors, and r²SCAN passed it on 3d metals and missed it on single acceptors. A level in the gap is never negative, so the tally of signs says nothing here."], "members": [{"member": "Sb2Te3 (R-3m)", "note": "It is (+1/−1) in each method.", "r²SCAN+rVV10": 0.19, "HSE06": 0.19, "DD-RSH-CAM": 0.1}, {"member": "Te (P3_121)", "r²SCAN+rVV10": 0.43, "HSE06": 0.38, "DD-RSH-CAM": 0.29}, {"member": "BiSbTe3 (P2/m)", "note": "It is (+1/−1) in each method.", "r²SCAN+rVV10": 0.16, "HSE06": 0.15, "DD-RSH-CAM": 0.09}, {"member": "GeTe (R3m)", "note": "It is (+1/−1) in each method.", "r²SCAN+rVV10": 0.24, "HSE06": 0.21, "DD-RSH-CAM": 0.13}, {"member": "As2Te3 (C2/m)", "note": "It is (+1/−1) in each method.", "r²SCAN+rVV10": 0.22, "HSE06": 0.22, "DD-RSH-CAM": 0.15}, {"member": "Bi3SbTe6 (R-3m)", "note": "It is (+1/−1) in each method.", "r²SCAN+rVV10": 0.15, "HSE06": 0.1, "DD-RSH-CAM": 0.08}, {"member": "Bi2Te3 (R-3m)", "note": "It is (+1/−1) in each method.", "r²SCAN+rVV10": 0.16, "HSE06": 0.11, "DD-RSH-CAM": 0.09}, {"member": "MoTe2 (P6_3/mmc)", "r²SCAN+rVV10": 0.37, "HSE06": 0.65, "DD-RSH-CAM": 0.65}, {"member": "CdTe (F-43m)", "note": "It is (+1/−1) in each method.", "r²SCAN+rVV10": 0.4, "HSE06": 0.2, "DD-RSH-CAM": 0.45}, {"member": "ZnTe (F-43m)", "note": "It is (+1/−1) in each method.", "r²SCAN+rVV10": 1.05, "HSE06": 0.93, "DD-RSH-CAM": 1.3}, {"member": "Mg3CdTe4 (P-43m)", "note": "It is (+1/−1) in each method.", "r²SCAN+rVV10": 0.92, "HSE06": 0.82, "DD-RSH-CAM": 1.09}], "agreement": {"margin": 0.05, "all methods": {"on_each_member's_sign": {"agree": 11, "disagree": 0}, "on_each_pair's_order": {"agree": 36, "disagree": 2, "too_close_to_tell": 17}}, "HSE06 against r²SCAN+rVV10": {"on_each_member's_sign": {"agree": 11, "disagree": 0}, "on_each_pair's_order": {"agree": 39, "disagree": 1, "too_close_to_tell": 15}, "mean_difference": -0.03, "mean_absolute_difference_as_percent_of_the_mean_size": 20.7, "mean_absolute_difference_in_changes_between_members_as_percent_of_their_mean_size": 36.8}, "DD-RSH-CAM against r²SCAN+rVV10": {"on_each_member's_sign": {"agree": 11, "disagree": 0}, "on_each_pair's_order": {"agree": 40, "disagree": 1, "too_close_to_tell": 14}, "mean_difference": 0.0118, "mean_absolute_difference_as_percent_of_the_mean_size": 31.9, "mean_absolute_difference_in_changes_between_members_as_percent_of_their_mean_size": 51.1}}}, {"quantity": "the acceptor level, at which it turns negative, in eV above the valence-band top", "methods_and_checks": ["Each member is one guest atom in a supercell at one k-point, corrected for the cell's size, and usually by a larger cell in r²SCAN, which in narrow gaps has four. With VASP its structures were searched for in PBEsol and relaxed in r²SCAN, with rVV10 where that is named. The hybrids HSE06 and DD-RSH-CAM, in our DFT code, start mainly from those and from each other's, and r²SCAN's levels are set against HSE06's band edges, so the three aren't independent. Spin–orbit coupling is left out. Where an element has several sites, members may be on different ones. A value that isn't settled is left out, and the members' own records have further doubts. On 104 measured levels r²SCAN was 14% of the gap off on average, which passed our mark. It missed on 3d metals on a site and in Ge. On 105 measured levels HSE06 was 13% of the gap off on average, which passed our mark. It missed on 3d metals on a site, on interstitials and in Ge. On 98 measured levels DD-RSH-CAM was 16% of the gap off on average, which passed our mark. It missed on 3d metals on a site, on interstitials, in Ge, on single acceptors, on interstitial hydrogen and on 3d metals. The tests of the method as it's run here weren't blind: the calculation, and our rules for which values count, were refined after results on those cases had been seen, though nothing was fitted to them. In earlier blind tests against measurement, all three passed our mark on hydrogen and missed it on single donors, and r²SCAN passed it on 3d metals and missed it on single acceptors. A level in the gap is never negative, so the tally of signs says nothing here."], "members": [{"member": "Sb2Te3 (R-3m)", "note": "It is (+1/−1) in each method.", "r²SCAN+rVV10": 0.24, "HSE06": 0.28, "DD-RSH-CAM": 0.18}, {"member": "Te (P3_121)", "r²SCAN+rVV10": 0.26, "HSE06": 0.27, "DD-RSH-CAM": 0.13}, {"member": "BiSbTe3 (P2/m)", "note": "It is (+1/−1) in each method.", "r²SCAN+rVV10": 0.44, "HSE06": 0.48, "DD-RSH-CAM": 0.38}, {"member": "GeTe (R3m)", "note": "It is (+1/−1) in each method.", "r²SCAN+rVV10": 0.48, "HSE06": 0.51, "DD-RSH-CAM": 0.41}, {"member": "As2Te3 (C2/m)", "note": "It is (+1/−1) in each method.", "r²SCAN+rVV10": 0.54, "HSE06": 0.51, "DD-RSH-CAM": 0.45}, {"member": "Bi3SbTe6 (R-3m)", "note": "It is (+1/−1) in each method.", "r²SCAN+rVV10": 0.55, "HSE06": 0.62, "DD-RSH-CAM": 0.48}, {"member": "Bi2Te3 (R-3m)", "note": "It is (+1/−1) in each method.", "r²SCAN+rVV10": 0.69, "HSE06": 0.75, "DD-RSH-CAM": 0.6}, {"member": "MoTe2 (P6_3/mmc)", "note": "None was found in each method."}, {"member": "CdTe (F-43m)", "note": "It is (+1/−1) in each method.", "r²SCAN+rVV10": 1.17, "HSE06": 1.37, "DD-RSH-CAM": 1.51}, {"member": "ZnTe (F-43m)", "note": "It is (+1/−1) in each method.", "r²SCAN+rVV10": 1.27, "HSE06": 1.39, "DD-RSH-CAM": 1.51}, {"member": "Mg3CdTe4 (P-43m)", "note": "It is (+1/−1) in each method.", "r²SCAN+rVV10": 1.83, "HSE06": 1.93, "DD-RSH-CAM": 2.27}], "agreement": {"margin": 0.05, "all methods": {"on_each_member's_sign": {"agree": 10, "disagree": 0}, "on_each_pair's_order": {"agree": 39, "disagree": 0, "too_close_to_tell": 6}}, "HSE06 against r²SCAN+rVV10": {"on_each_member's_sign": {"agree": 10, "disagree": 0}, "on_each_pair's_order": {"agree": 39, "disagree": 0, "too_close_to_tell": 6}, "mean_difference": 0.064, "mean_absolute_difference_as_percent_of_the_mean_size": 9.4, "mean_absolute_difference_in_changes_between_members_as_percent_of_their_mean_size": 12.9}, "DD-RSH-CAM against r²SCAN+rVV10": {"on_each_member's_sign": {"agree": 10, "disagree": 0}, "on_each_pair's_order": {"agree": 40, "disagree": 0, "too_close_to_tell": 5}, "mean_difference": 0.045, "mean_absolute_difference_as_percent_of_the_mean_size": 21.3, "mean_absolute_difference_in_changes_between_members_as_percent_of_their_mean_size": 38.3}}}, {"quantity": "formation energy from the elements at 0 K, with the Fermi level in mid-gap, in eV", "methods_and_checks": ["The guest comes from its element at 0 K, and any atom that it replaces returns to its own, so no compound limits their chemical potentials. The Fermi level is in the middle of HSE06's gap, and each method has its own lowest charge there. The elements have r²SCAN's structures and magnetic orders in each method, but for weak moments and moves worth under 0.05 eV, and any change that r²SCAN found in a larger supercell is added in each. Unless it's noted otherwise, the r²SCAN and rev-vdW-DF2 values are VASP's, shifted by our DFT code's difference from it on single points in r²SCAN. The HSE06 value comes from the same code and supercells as its levels, with no dispersion forces. The rev-vdW-DF2 value comes from single points in VASP on r²SCAN's structures and spins, at each charge within 0.5 eV of the lowest in r²SCAN. HSE06's and rev-vdW-DF2's formation energies haven't been checked against measurements."], "members": [{"member": "Sb2Te3 (R-3m)", "r²SCAN+rVV10": -1.89, "HSE06": -1.89, "rev-vdW-DF2": -1.82}, {"member": "Te (P3_121)", "r²SCAN+rVV10": -1.61, "HSE06": -1.54, "rev-vdW-DF2": -1.56}, {"member": "BiSbTe3 (P2/m)", "r²SCAN+rVV10": -1.96, "HSE06": -1.93, "rev-vdW-DF2": -1.91}, {"member": "GeTe (R3m)", "r²SCAN+rVV10": -1.48, "HSE06": -1.43, "rev-vdW-DF2": -1.37}, {"member": "As2Te3 (C2/m)", "r²SCAN+rVV10": -2.19, "HSE06": -2.22, "rev-vdW-DF2": -2.06}, {"member": "Bi3SbTe6 (R-3m)", "r²SCAN+rVV10": -1.96, "HSE06": -1.94, "rev-vdW-DF2": -1.91}, {"member": "Bi2Te3 (R-3m)", "r²SCAN+rVV10": -2.02, "HSE06": -1.99, "rev-vdW-DF2": -1.96}, {"member": "MoTe2 (P6_3/mmc)", "note": "The charge in mid-gap is +1 in r²SCAN+rVV10, 0 in HSE06, +1 in rev-vdW-DF2.", "r²SCAN+rVV10": -1.32, "HSE06": -0.83, "rev-vdW-DF2": -1.09}, {"member": "CdTe (F-43m)", "r²SCAN+rVV10": -1.41, "HSE06": -1.44, "rev-vdW-DF2": -1.51}, {"member": "ZnTe (F-43m)", "note": "The charge in mid-gap is +1 in r²SCAN+rVV10, +1 in HSE06, −1 in rev-vdW-DF2.", "r²SCAN+rVV10": -0.91, "HSE06": -1.01, "rev-vdW-DF2": -1.15}, {"member": "Mg3CdTe4 (P-43m)", "r²SCAN+rVV10": -2.4, "HSE06": -2.38, "rev-vdW-DF2": -2.54}], "agreement": {"margin": 0.1, "all methods": {"on_each_member's_sign": {"agree": 11, "disagree": 0}, "on_each_pair's_order": {"agree": 44, "disagree": 1, "too_close_to_tell": 10}}, "HSE06 against r²SCAN+rVV10": {"on_each_member's_sign": {"agree": 11, "disagree": 0}, "on_each_pair's_order": {"agree": 45, "disagree": 1, "too_close_to_tell": 9}, "mean_difference": 0.05, "mean_absolute_difference_as_percent_of_the_mean_size": 4.5, "mean_absolute_difference_in_changes_between_members_as_percent_of_their_mean_size": 26.0}, "rev-vdW-DF2 against r²SCAN+rVV10": {"on_each_member's_sign": {"agree": 11, "disagree": 0}, "on_each_pair's_order": {"agree": 45, "disagree": 0, "too_close_to_tell": 10}, "mean_difference": 0.0245, "mean_absolute_difference_as_percent_of_the_mean_size": 6.4, "mean_absolute_difference_in_changes_between_members_as_percent_of_their_mean_size": 29.2}}}]}